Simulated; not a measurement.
{"formula": "Sc2Pt4SnSi", "space_group": "Amm2", "property": "plasma frequency and Fermi velocity", "method": {"name": "r²SCAN", "program": "The DFT code and BoltzTraP2 26.3.1", "known_error": "In our tests on 28 metals, its plasma frequencies missed the measured ones by 13% in the median and were mostly too high, most of all in the magnets Fe and FeSn, at 1.7 and 2.6 times the measured."}, "notes": ["BoltzTraP2 interpolated the bands from 605 irreducible k-points. The sums over the Fermi surface are at 300 K, without spin–orbit coupling. The plasma frequency is Drude's, unscreened. All electrons are taken to have one mean free path λ, which isn't calculated. Correlations that make electrons heavier are left out."], "values": {"plasma_frequency_eV": 3.7, "rms_fermi_velocity_1e5_m_per_s": 5.97, "resistivity_times_mean_free_path_1e-16_ohm_m2": 22.7, "lowest_plasma_frequency_eV": 1.88, "highest_plasma_frequency_eV": 5.3, "resistivity_times_mean_free_path_along_best_axis_1e-16_ohm_m2": 11.9, "resistivity_times_mean_free_path_along_worst_axis_1e-16_ohm_m2": 77.1}, "structure": {"cell": {"a": 7.214, "b": 3.59, "c": 10.671}, "sites": [["Sc", "2a", 0, 0, 0], ["Sc", "2b", 0.5, 0, 0.069], ["Pt", "4c", 0.2185, 0, 0.6583], ["Pt", "4c", 0.3113, 0, 0.4019], ["Sn", "2a", 0, 0, 0.2744], ["Si", "2b", 0.5, 0, 0.7938]], "relaxed_in": "r²SCAN", "starting_structure": "a calculated one from the Open Quantum Materials Database"}, "ground_state": {"method": "r²SCAN", "program": "dft", "energy_above_hull_meV_per_atom": 90, "magnetic_order": "none"}, "notes_on_the_results": {"notes": ["The plasma frequency is 5.30 eV along b, 3.06 along a and 1.88 along c, with a root mean square of 3.70. On their own k-mesh, these sums have 0.25 states per eV and atom at the Fermi level.", "The resistivity times λ is 11.9 × 10⁻¹⁶ Ω m² along b, 28.5 along a and 77.1 along c, with a harmonic mean of 22.7."]}, "run_times": {"this_property": ["r²SCAN single point with band energies (8 atoms, 324 k-points, bands at 102 k-points): 18 s on 4 vCPUs (AMD EPYC).", "r²SCAN single point with band energies, 4 runs (8 atoms, 324 k-points): from 16 s (bands at 258 k-points) to 23 s (bands at 320 k-points) on 16 vCPUs (AMD EPYC), summing to 81 s.", "BoltzTraP2, band interpolation and Boltzmann transport, 3 runs (8 atoms, 5 bands): from 7 s (102 irreducible k-points) to 9 s (258 irreducible k-points) on 4 vCPUs (Intel Xeon), summing to 23 s.", "Together these used 24 vCPU-minutes."]}}